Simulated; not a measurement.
{"formula": "BaCa4Zn2", "space_group": "Cmmm", "property": "orbital make-up of the electronic states", "method": {"name": "r²SCAN, with Löwdin's projections of the states", "program": "our DFT code", "known_error": "In our tests on 61 crystals, our DFT code and VASP agreed within 0.05 eV on a centre and 1 point on a share nine times in ten, but another choice of orbitals often changes a share by 10 to 60% of itself, and typically moves a centre by 0.1 eV, or by 0.3 for an early metal's d and 0.7 for a metal's p."}, "notes": ["Our DFT code projects the states on free atoms' orbitals, made orthogonal by Löwdin's method, and our own script averages over energy, so counts and shares are approximate.", "A shell's centre is the mean energy of the middle 80% of its filled states, over all its element's atoms, and its marks are the means around their 10% and 90% points. Its count includes its share of the bonds, so a formally empty shell has one too.", "In our tests against measurement (in arXiv:1505.05245 and arXiv:2007.11150), r²SCAN put the d states of Zn and Cd 1.6 to 3.2 eV too high.", "Energies are from the Fermi level, and states are counted down to −17 eV. A shell may have gaps between its marks, so its centre is a mean and needn't be a level. Weight in a distant band can pull a mark far out, and the centre too.", "Densities of states are of both spins, and are converged to about 5%, except beside narrow peaks and in dips. Those at the Fermi level are averaged over about 0.1 eV, so beside a steep edge they take in its tail.", "The rest of the states lies in shells that aren't named, such as most elements' outer s, or in no orbital, as between the atoms. Most metals' empty p shells aren't projected on, so their neighbours' counts and shares take in part of that weight.", "The empty d shells of Ba and Ca are projected on for the shares, and not for the counts.", "The d shells of Ba and Ca are wide enough to take in part of the neighbours' states, so their weight at the Fermi level can be too high.", "These states are calculated without spin–orbit coupling, which would split Ba 5p."], "values": {"filled_shells": {"Ba 5p": {"electrons_per_atom": 6.0, "centre_eV": -14.22, "lower_mark_eV": -14.3, "upper_mark_eV": -14.1}, "Zn 3d": {"electrons_per_atom": 10.0, "centre_eV": -7.08, "lower_mark_eV": -7.4, "upper_mark_eV": -6.8}}, "states_at_the_fermi_level_per_eV_per_atom": 0.93, "mean_states_per_eV_per_atom_in_ranges_from_the_fermi_level": {"−1.5 to 0 eV": 0.7, "−0.3 to 0 eV": 1.22, "0 to 0.3 eV": 0.84, "0 to 1.5 eV": 1.12}, "shares_at_the_fermi_level_percent": {"Ca 3d": 41, "Ba 5d": 24, "the rest": 35}, "states_at_the_fermi_level_per_eV_per_atom_of_its_element": {"Ba 5d": 1.57, "Ca 3d": 0.67, "Zn 3d": 0.004}}, "structure": {"cell": {"a": 5.281, "b": 17.987, "c": 5.281}, "sites": [["Ba", "2a", 0, 0, 0], ["Ca", "4i", 0, 0.3314, 0], ["Ca", "4j", 0, 0.1676, 0.5], ["Zn", "4j", 0, 0.4324, 0.5]], "relaxed_in": "r²SCAN", "starting_structure": "a calculated one from the Alexandria database"}, "ground_state": {"method": "r²SCAN", "program": "our DFT code", "energy_above_hull_meV_per_atom": 81, "magnetic_order": "none"}, "notes_on_the_results": {"notes": ["Within 1.5 eV of the Fermi level the density of states, per eV and atom and averaged over about 0.1 eV, is highest (2.01) at +1.20 eV. It stays above half of that from +0.83 to +1.38 eV. Within 1.5 eV of the Fermi level it is lowest (0.44) at −1.45 eV."]}, "run_times": {"this_property": ["Our DFT code, r²SCAN single point with density of states, 2 runs (7 atoms, 7×7×7 k-mesh, 13×13×13 k-mesh for the density of states): 19 to 21 s each on 16 vCPUs (AMD EPYC).", "Of these, the runs added for the analysis of the shells (methods run: r²SCAN) used 5.6 vCPU-minutes.", "Of these, the runs added for the analysis of the Fermi level (methods run: r²SCAN) used 5.1 vCPU-minutes.", "A calculation may also rest on runs that weren't added for it."]}}